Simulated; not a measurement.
{"formula": "Mg8Rh4B", "space_group": "Fd-3m", "property": "electron–phonon coupling and superconductivity", "method": {"name": "Harmonic phonons and their coupling to the electrons by linear response in r²SCAN, without spin–orbit coupling, and then the isotropic Eliashberg equations, with an assumed μ* of 0.13, the conventional value (arXiv:cond-mat/9604124), which we take at the phonons' root mean square energy", "program": "dft", "known_error": "In our tests on 39 superconductors it gave 0.3 to 5.5 times the measured transition temperature, and typically 1.3 times, on 20 its λ was typically 1.5 times the value inferred from experiment, and a few metals that hardly superconduct, or don't, got transitions of up to 12 K."}, "notes": ["The mesh of phonons stands for a supercell 12 Å wide. The electrons' smearing of 0.4 eV, with which the phonons were calculated, can hide a weak charge-density wave. For the sums over the Fermi surface, the phonons and their coupling were interpolated onto a much denser mesh.", "A transition temperature of zero means that none was found down to 0.1 K.", "Our own script gets the gap at 0 K, which is Δ and not 2Δ, from the isotropic transition by Mitrović's fit, the coherence length from that gap, and the penetration depth from λ and the plasma energy, as means over directions for a crystal without defects."], "caution": "Some of these results are doubtful; see the notes after them.", "values": {"electron_phonon_coupling_lambda": 0.4, "lambda_by_the_element_that_moves": {"Mg": 0.14, "Rh": 0.23, "B": 0.02}, "three_lowest_branches_share_of_lambda_percent": 10, "most_strongly_coupled_share_of_the_zone_that_gives_half_of_lambda_percent": 45, "superconducting_temperature_K": 0.27, "superconducting_temperature_at_other_mu_star_K": {"0.10": 0.62, "0.16": 0}, "superconducting_temperature_anisotropic_K": 0.34, "superconducting_temperature_by_mcmillans_formula_K": 0.3, "superconducting_temperature_by_allen_and_dynes_formula_K": 0.31, "superconducting_gap_meV": 0.041, "london_penetration_depth_nm": 62, "coherence_length_nm": 1800, "sommerfeld_coefficient_with_phonon_enhancement_mJ_per_K2_per_mol_of_formula_units": 18, "states_of_both_spins_at_fermi_level_per_eV_per_atom": 0.41, "plasma_energy_eV": 3.8, "root_mean_square_fermi_speed_1e6_m_per_s": 0.48, "coupling_weighted_logarithmic_mean_phonon_energy_meV": 15, "coupling_weighted_root_mean_square_phonon_energy_meV": 23, "lambda_times_mean_square_phonon_energy_meV2": 210, "phonon_energy_below_which_half_of_lambda_lies_meV": 13, "highest_phonon_energy_meV": 69}, "structure": {"origin_choice": 2, "cell": {"a": 12.148}, "sites": [["Mg", "16c", 0, 0, 0], ["Mg", "48f", 0.4241, 0.125, 0.125], ["Rh", "32e", 0.2205, 0.2205, 0.2205], ["B", "8a", 0.125, 0.125, 0.125]], "relaxed_in": "r²SCAN", "starting_structure": "a calculated one from the Materials Project"}, "ground_state": {"method": "r²SCAN", "program": "dft", "energy_above_hull_meV_per_atom": 0, "magnetic_order": "none"}, "notes_on_the_results": {"notes": ["The anisotropic transition temperature is from equations that let the gap vary over the Fermi surface, and follow the density of states away from the Fermi level. At a quarter of that temperature, the middle 90% of the states at the Fermi level have gaps of 0.034 to 0.066 meV, a spread of 66% of their mean. With a transition under 1 K, that spread is unsure, and isn't among the values.", "With an eighth of the points on the mesh for the Fermi surface, λ comes out within 1%, and the transition within 0.1 K. The density of states on the mesh for the Fermi surface is 3% above the converged one, so λ is probably about as much too high. The figure that is given for the states at the Fermi level is the converged one, and not the mesh's. The phonons' own mesh wasn't refined. At q = (0.5, 0.5, 0.5) in the reciprocal axes of the cell that is given, where a distortion would double the primitive cell, the phonons are merely interpolated, so an instability there could be missed."]}, "run_times": {"this_property": ["r²SCAN single point (26 atoms, 3×3×3 k-mesh): 18 s on 4 vCPUs (Intel Xeon).", "r²SCAN single point (26 atoms, 6×6×6 k-mesh): 15 s on 16 vCPUs (Intel Xeon).", "r²SCAN relaxation (26 atoms, 5×5×5 k-mesh, 2 steps): 6 s on 16 vCPUs (AMD EPYC).", "r²SCAN DFPT electron–phonon coupling with its ground state, Boltzmann resistivity and Eliashberg equations (26 atoms, 108 k-points, 4-point q-mesh, 2,048-point fine k- and q-mesh): 2.0 h on 60 vCPUs (Intel Xeon).", "Together these used 122 vCPU-hours."]}}